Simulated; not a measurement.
{"material": "amorphous SiO₂/largely crystalline HfO₂ with an oxide layer of 75% Th and 25% Ge", "family": "dipole layers between amorphous silica and largely crystalline hafnia", "design": {"dopant": "Ge", "codopant": "Th", "share": 75}, "added_cations_1e14_per_cm2": {"Ge": 1.81, "Th": 5.44}, "method": "Learned potentials made this structure. NEP89 quenched the two films, and PET-MAD relaxed them, and then, with every mass set to 25 u, melted the middle of the stack at 5000 K, held it at 3200 K for 4.5 ps, cooled it to 1400 K in 9 ps and then to 100 K, and relaxed it. r²SCAN at 500 eV (PAW, Γ point, dipole correction) then relaxed it for up to 12 steps, towards 0.12 eV/Å. Atoms tagged 0 stayed where the potentials put them, and those tagged 2 moved as one body. The undoped stacks' and crystalline oxides' values were calculated beforehand in the DFT code, with the same PAW files. A threshold shift is the vacuum step of a blank, which is the same stack with a layer of HfO₂, less this stack's.", "check_against_measurements": "This method missed its check: for six elements, differences between mean shifts were 0.32 V off, where 0.25 was allowed and predicting no change gives 0.44. That supports a large change's direction, and not its size. The other quantities are unchecked. No measured shift was compared for Ge. No measured shift was compared for Th.", "limits": "There is no silicon channel, gate metal or fixed charge, and the layer was put at the interface by hand. The potentials have no explicit long-range electrostatics. PET-MAD's energies favour large dipoles more than r²SCAN's do, so it probably exaggerates differences between layers. The slab's free faces can set its gap. The melt's height is fixed by an assumed volume for each oxide, which the added thickness mostly repeats.", "note": "This is one small glass. Its step scatters from glass to glass by 0.6 to 1.2 V, depending on the layer, so only the mean of many is a prediction. A state's shares are as the DFT code divides it among the atoms, and another division would give other shares.", "zero_of_the_shifts": "The blank only adds HfO₂ to HfO₂, which should shift nothing, yet its vacuum step lies 0.26 ± 0.05 V from that of the stack with no layer, for an unknown cause. So the zero of these shifts is unsure by about that much, and those from the blank were mostly more negative than the measured ones.", "threshold_shift_of_all_cells_V": {"mean": -0.305, "standard_error": 0.062, "cells": 126, "mean_from_the_stack_with_no_layer": -0.036}, "r2SCAN": {"vacuum_step_hafnia_less_silica_eV": 0.328, "slab_gap_eV": 3.503, "highest_filled_state_shares": {"Si": 0.0, "O": 0.95, "Hf": 0.05, "Ge": 0.0, "Th": 0.0}, "lowest_empty_state_shares": {"Si": 0.39, "O": 0.6, "Hf": 0.0, "Ge": 0.0, "Th": 0.0}, "threshold_shift_V": -1.747, "largest_force_left_eV_per_angstrom": 0.077, "dopants": {"Ge": {"effective_coordination_number": 3.9, "oxygen_bond_angstrom": 1.76, "share_of_its_oxygens_on_Si": 0.25, "share_of_its_oxygens_on_Hf": 0.12}, "Th": {"effective_coordination_number": 5.29, "oxygen_bond_angstrom": 2.321, "share_of_its_oxygens_on_Si": 0.25, "share_of_its_oxygens_on_Hf": 0.42}}, "Si_O_Si_bridges": 44, "oxygens_on_one_Si": 7, "O_O_bonds": 0}, "structure_from_the_learned_potentials": {"cell_angstrom": [10.5, 10.5, 30.0], "elements": "Si O O Si Si Si Si O O Si Si O Si O O O O O O Si O O Si O O O O Si O Si O Si O O O O O O Si O O O Si O Si O Si Si O Si O Si Si O O Si O O O O O O O Si O Si O O O O O O O O O Hf Hf Hf O O O Hf O Hf O Hf O Hf Hf Hf O O O Hf O O Hf Hf O O Hf Hf O O O Hf O O Hf O O Hf O O O O O Hf Hf O O Hf O O Hf O O Hf Hf O O O O O O O O O O O Hf O O O Ge O O Th O O O O O Ge Th O Th Th O O O O Th O Th O O O", "tags": "000110000011010101110110011001011111011101001111100011011110010010101010121212222212222122112112112121211122111211212122112212222111211211211122111111111111111111111111", "positions_angstrom": [[0.76, 0.581, 6.162], [4.452, 4.374, 8.328], [8.65, 3.185, 7.051], [7.597, 5.04, 12.876], [0.133, 3.73, 10.281], [4.683, 7.5, 6.861], [5.706, 1.906, 6.254], [0.191, 9.733, 6.868], [2.17, 0.05, 5.509], [8.631, 1.666, 6.462], [6.082, 6.613, 10.781], [4.506, 6.649, 10.37], [9.533, 9.768, 8.011], [7.246, 6.736, 18.948], [4.379, 6.017, 6.248], [1.09, 4.558, 11.195], [1.183, 1.844, 7.087], [2.618, 8.665, 13.348], [10.091, 2.381, 10.877], [6.736, 8.764, 12.979], [5.341, 3.475, 5.989], [5.734, 0.153, 9.973], [8.915, 2.186, 12.06], [3.704, 10.429, 7.764], [3.813, 7.754, 8.217], [3.488, 0.43, 12.733], [8.806, 6.143, 12.759], [9.352, 4.511, 7.654], [2.787, 3.875, 6.351], [4.035, 1.932, 12.963], [4.206, 8.718, 5.871], [2.554, 4.342, 12.016], [10.305, 9.607, 9.434], [6.513, 5.324, 11.663], [8.674, 6.551, 16.158], [6.27, 10.28, 12.641], [7.197, 1.58, 5.711], [3.759, 9.056, 10.807], [3.634, 3.448, 9.413], [4.887, 3.226, 18.867], [8.646, 0.603, 7.704], [1.43, 9.93, 11.355], [1.56, 3.396, 7.298], [2.054, 3.38, 8.843], [3.467, 7.781, 9.816], [8.334, 3.631, 12.477], [9.484, 7.602, 12.908], [2.853, 9.611, 12.085], [1.814, 7.714, 9.884], [7.62, 7.162, 8.01], [9.89, 1.242, 5.468], [4.726, 0.668, 8.794], [6.243, 0.832, 11.408], [8.53, 9.428, 15.894], [8.622, 8.436, 8.007], [0.686, 8.767, 10.518], [7.066, 6.747, 9.479], [3.867, 1.86, 9.566], [6.318, 7.889, 11.713], [9.582, 4.357, 9.25], [0.354, 4.46, 7.019], [10.296, 7.873, 11.532], [4.675, 0.869, 5.534], [4.265, 4.461, 6.703], [8.354, 8.743, 13.074], [3.661, 10.243, 6.139], [3.601, 4.288, 10.761], [8.454, 5.859, 7.426], [5.301, 2.056, 11.907], [5.608, 1.663, 7.871], [7.778, 1.347, 11.263], [6.298, 7.531, 7.123], [4.824, 1.51, 20.836], [6.509, 1.502, 24.529], [7.519, 8.568, 20.628], [5.071, 1.501, 23.004], [6.099, 1.436, 19.144], [10.326, 4.996, 22.999], [6.183, 10.25, 22.717], [8.954, 4.995, 24.468], [3.657, 6.756, 22.524], [10.321, 1.5, 23.001], [10.246, 3.214, 18.932], [5.069, 8.502, 23.009], [3.655, 10.254, 22.521], [7.656, 10.249, 24.102], [8.916, 3.24, 22.516], [3.359, 6.684, 20.351], [7.659, 6.748, 24.102], [7.66, 3.245, 24.1], [5.846, 8.271, 17.082], [10.061, 5.029, 20.81], [3.698, 8.506, 24.481], [0.706, 5.173, 19.003], [7.534, 4.967, 20.717], [8.909, 6.75, 22.517], [3.397, 10.187, 20.384], [8.68, 10.248, 20.351], [1.257, 8.501, 24.529], [4.765, 4.947, 20.856], [2.406, 6.75, 24.106], [8.776, 3.284, 20.387], [6.192, 3.249, 22.708], [10.079, 1.493, 20.867], [9.635, 1.464, 13.293], [3.459, 3.155, 20.343], [0.943, 3.248, 22.708], [6.515, 4.997, 24.529], [0.868, 1.414, 19.219], [9.95, 6.8, 18.931], [2.259, 1.449, 20.685], [2.408, 3.248, 24.103], [0.368, 4.984, 17.008], [3.569, 4.596, 15.949], [0.936, 6.75, 22.716], [5.977, 1.65, 17.079], [0.934, 10.251, 22.715], [8.622, 6.771, 20.448], [2.404, 10.252, 24.105], [8.95, 8.5, 24.472], [4.768, 8.459, 20.832], [6.038, 8.431, 19.178], [3.699, 1.501, 24.478], [3.664, 3.247, 22.52], [6.11, 5.021, 19.22], [6.184, 6.751, 22.718], [1.263, 4.998, 24.529], [10.32, 8.501, 23.001], [5.075, 4.998, 23.005], [2.05, 10.202, 18.721], [10.061, 8.533, 20.822], [7.266, 10.191, 18.628], [8.906, 10.251, 22.515], [4.739, 6.668, 18.91], [4.023, 0.039, 16.062], [6.51, 8.5, 24.532], [0.547, 8.362, 16.822], [2.254, 8.478, 20.589], [1.257, 1.504, 24.53], [7.592, 1.526, 20.493], [0.793, 8.508, 19.095], [10.057, 10.293, 18.889], [3.703, 4.999, 24.474], [8.949, 1.495, 24.474], [9.542, 8.033, 15.945], [2.282, 4.82, 20.305], [6.261, 5.015, 17.085], [2.281, 9.432, 15.447], [9.068, 2.416, 15.833], [7.571, 3.468, 18.689], [2.376, 2.638, 18.421], [1.162, 0.981, 15.338], [6.075, 8.35, 14.388], [10.441, 2.109, 14.772], [1.686, 5.571, 15.211], [4.508, 2.232, 14.45], [5.314, 6.441, 15.735], [6.462, 10.136, 16.151], [4.821, 10.276, 18.955], [0.626, 3.708, 14.512], [2.643, 5.476, 13.103], [10.394, 7.67, 14.296], [3.856, 2.427, 16.598], [1.979, 6.797, 18.777], [8.484, 4.365, 16.625], [3.197, 7.306, 15.712], [2.733, 2.846, 12.596], [6.958, 5.069, 14.352]]}, "structure_after_r2SCAN": {"cell_angstrom": [10.5, 10.5, 30.0], "elements": "Si O O Si Si Si Si O O Si Si O Si O O O O O O Si O O Si O O O O Si O Si O Si O O O O O O Si O O O Si O Si O Si Si O Si O Si Si O O Si O O O O O O O Si O Si O O O O O O O O O Hf Hf Hf O O O Hf O Hf O Hf O Hf Hf Hf O O O Hf O O Hf Hf O O Hf Hf O O O Hf O O Hf O O Hf O O O O O Hf Hf O O Hf O O Hf O O Hf Hf O O O O O O O O O O O Hf O O O Ge O O Th O O O O O Ge Th O Th Th O O O O Th O Th O O O", "tags": "000110000011010101110110011001011111011101001111100011011110010010101010121212222212222122112112112121211122111211212122112212222111211211211122111111111111111111111111", "positions_angstrom": [[0.76, 0.581, 6.162], [4.452, 4.374, 8.328], [8.65, 3.185, 7.051], [7.586, 4.742, 12.613], [0.135, 3.658, 10.241], [4.683, 7.5, 6.861], [5.706, 1.906, 6.254], [0.191, 9.733, 6.868], [2.17, 0.05, 5.509], [8.631, 1.666, 6.462], [6.018, 6.434, 10.663], [4.453, 6.496, 10.247], [9.533, 9.768, 8.011], [7.125, 6.192, 18.564], [4.379, 6.017, 6.248], [1.06, 4.42, 11.24], [1.183, 1.844, 7.087], [2.544, 8.652, 13.4], [10.158, 2.2, 10.594], [6.688, 8.556, 12.814], [5.341, 3.475, 5.989], [5.7, 0.011, 9.902], [9.006, 1.938, 11.788], [3.704, 10.429, 7.764], [3.813, 7.754, 8.217], [3.584, 0.334, 12.558], [8.733, 5.9, 12.429], [9.352, 4.511, 7.654], [2.787, 3.875, 6.351], [4.136, 1.818, 12.808], [4.206, 8.718, 5.871], [2.545, 4.228, 12.028], [10.316, 9.612, 9.413], [6.426, 5.103, 11.489], [8.503, 6.208, 15.816], [6.307, 10.117, 12.556], [7.197, 1.58, 5.711], [3.736, 8.878, 10.86], [3.632, 3.44, 9.411], [4.765, 2.721, 18.592], [8.646, 0.603, 7.704], [1.414, 9.806, 11.342], [1.56, 3.396, 7.298], [2.054, 3.38, 8.843], [3.44, 7.687, 9.799], [8.387, 3.396, 12.122], [9.41, 7.344, 12.649], [2.831, 9.509, 12.097], [1.792, 7.656, 9.778], [7.62, 7.162, 8.01], [9.89, 1.242, 5.468], [4.726, 0.668, 8.794], [6.305, 0.66, 11.311], [8.49, 9.133, 15.63], [8.622, 8.436, 8.007], [0.678, 8.692, 10.447], [7.05, 6.64, 9.418], [3.87, 1.852, 9.555], [6.226, 7.739, 11.542], [9.582, 4.357, 9.25], [0.354, 4.46, 7.019], [10.246, 7.705, 11.319], [4.675, 0.869, 5.534], [4.265, 4.461, 6.703], [8.301, 8.49, 12.863], [3.661, 10.243, 6.139], [3.579, 4.251, 10.762], [8.454, 5.859, 7.426], [5.423, 1.937, 11.769], [5.608, 1.663, 7.871], [7.855, 1.061, 11.056], [6.298, 7.531, 7.123], [4.658, 0.974, 20.486], [6.348, 0.962, 24.164], [7.386, 8.03, 20.271], [4.91, 0.96, 22.638], [5.99, 0.935, 18.863], [10.165, 4.456, 22.634], [6.022, 9.709, 22.351], [8.793, 4.454, 24.102], [3.496, 6.216, 22.159], [10.16, 0.96, 22.635], [10.124, 2.663, 18.605], [4.907, 7.962, 22.644], [3.494, 9.714, 22.156], [7.495, 9.709, 23.736], [8.754, 2.7, 22.151], [3.221, 6.161, 19.98], [7.498, 6.208, 23.736], [7.498, 2.705, 23.734], [5.746, 7.844, 16.774], [9.912, 4.486, 20.455], [3.536, 7.966, 24.116], [0.572, 4.602, 18.687], [7.377, 4.456, 20.405], [8.748, 6.21, 22.152], [3.276, 9.664, 19.999], [8.564, 9.721, 19.994], [1.096, 7.961, 24.163], [4.608, 4.449, 20.498], [2.245, 6.21, 23.741], [8.639, 2.762, 20.038], [6.031, 2.708, 22.343], [9.946, 0.941, 20.486], [9.771, 1.237, 12.998], [3.283, 2.636, 20.01], [0.781, 2.708, 22.343], [6.354, 4.456, 24.164], [0.732, 0.907, 18.828], [9.83, 6.253, 18.607], [2.107, 0.881, 20.291], [2.247, 2.708, 23.737], [0.142, 4.49, 16.704], [3.343, 4.397, 15.78], [0.774, 6.21, 22.35], [6.004, 1.285, 16.829], [0.772, 9.711, 22.35], [8.477, 6.236, 20.094], [2.243, 9.711, 23.74], [8.788, 7.96, 24.106], [4.617, 7.933, 20.464], [5.918, 7.913, 18.842], [3.538, 0.961, 24.112], [3.503, 2.707, 22.155], [5.969, 4.51, 18.905], [6.023, 6.211, 22.353], [1.101, 4.458, 24.163], [10.159, 7.961, 22.636], [4.914, 4.458, 22.639], [1.957, 9.666, 18.208], [9.912, 8.001, 20.462], [7.162, 9.71, 18.33], [8.744, 9.711, 22.149], [4.608, 6.164, 18.534], [4.005, -0.114, 15.816], [6.348, 7.959, 24.166], [0.406, 7.817, 16.53], [2.113, 7.974, 20.179], [1.096, 0.964, 24.165], [7.464, 1.017, 20.192], [0.637, 7.945, 18.746], [9.96, 9.749, 18.533], [3.542, 4.459, 24.108], [8.788, 0.955, 24.109], [9.379, 7.676, 15.636], [2.134, 4.315, 20.015], [5.97, 4.443, 16.726], [2.2, 9.251, 15.555], [9.028, 2.149, 15.448], [7.447, 3.012, 18.37], [2.246, 2.236, 18.129], [1.177, 0.854, 15.212], [5.986, 8.068, 14.165], [10.489, 1.937, 14.501], [1.459, 5.418, 15.115], [4.672, 2.143, 14.263], [5.064, 6.088, 15.514], [6.35, 9.786, 15.913], [4.722, 9.764, 18.596], [0.607, 3.536, 14.138], [2.69, 5.368, 13.1], [10.297, 7.328, 14.034], [3.917, 2.264, 16.354], [1.849, 6.227, 18.399], [8.248, 4.003, 16.278], [3.072, 7.096, 15.608], [2.806, 2.712, 12.51], [6.999, 4.646, 14.098]]}, "run_times": ["melt and quench of 2 cells with the learned potential PET-MAD, 64 runs (168 atoms): 3,576 to 6,918 s each on 4 vCPUs (AMD EPYC, Intel Xeon).", "r²SCAN relaxation, 127 runs (168 atoms): 183 to 1,219 s each on 16 vCPUs (AMD EPYC, Intel Xeon).", "HSE06 single point, 4 runs (168 atoms): 518 to 1,259 s each on 16 vCPUs (AMD EPYC, Intel Xeon)."]}